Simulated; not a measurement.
{"formula": "TlSbO3", "space_group": "R-3", "property": "Seebeck coefficient against doping and temperature", "of": {"carriers": "holes"}, "method": {"name": "Boltzmann equation at a constant relaxation time, on r²SCAN's bands with spin–orbit coupling and without rVV10", "program": "The DFT code and BoltzTraP2 26.3.1", "known_error": "In our only tests with gaps over 1 eV in r²SCAN, on three oxides and TiCoSb, whose gaps reach 2.2 eV, it fell short of all 14 measured coefficients, typically by a third."}, "notes": ["BoltzTraP2 interpolated the bands from 191 k-points that symmetry leaves distinct, and misses further points near the edges by about 1 meV.", "Each mass is that of one parabolic band with as many holes and the same conductivity or Seebeck coefficient.", "The values without an axis are for grains of all orientations side by side.", "While one sign of carrier conducts, the coefficient depends on how the relaxation time changes with energy, and not on its length. The second set of values has scattering in proportion to the density of states, which in doped crystals missed measurements by more, nearly always falling short, and sometimes had the wrong sign.", "Doping only moves the Fermi level in the static crystal's bands, which is crude at 10²¹ per cm³. Phonon drag and polarons are left out, and whether the crystal can be so doped or so heated isn't calculated.", "The remaining notes are on the crystal's structure and ground state.", "The gap in r²SCAN+rVV10 is typically 20 to 30% too narrow, by our tests."], "values": {"net_doping_per_cm3": [1e+18, 1e+19, 1e+20, 1e+21], "seebeck_coefficient_microvolt_per_K": {"300 K": [471, 277, 110, 51], "600 K": [572, 376, 193, 94], "900 K": [647, 450, 262, 128]}, "seebeck_coefficient_with_scattering_by_density_of_states_microvolt_per_K": {"300 K": [417, 226, 71, -5], "600 K": [507, 310, 128, 10], "900 K": [561, 364, 174, 35]}, "seebeck_coefficient_by_axis_microvolt_per_K": {"a": {"300 K": [474, 279, 112, 52], "600 K": [576, 380, 197, 97], "900 K": [652, 454, 266, 130]}, "c": {"300 K": [468, 274, 107, 47], "600 K": [566, 370, 187, 89], "900 K": [639, 442, 254, 124]}}, "conductivity_over_relaxation_time_1e18_per_ohm_m_s": {"300 K": [0.033, 0.33, 3.1, 25], "600 K": [0.03, 0.3, 2.9, 24], "900 K": [0.028, 0.28, 2.7, 23]}, "conductivity_over_relaxation_time_by_axis_1e18_per_ohm_m_s": {"a": {"300 K": [0.029, 0.29, 2.8, 24], "600 K": [0.028, 0.27, 2.7, 23], "900 K": [0.026, 0.26, 2.5, 22]}, "c": {"300 K": [0.04, 0.4, 3.7, 27], "600 K": [0.036, 0.36, 3.4, 26], "900 K": [0.032, 0.32, 3.1, 25]}}, "fermi_level_below_the_valence_band_top_eV": {"300 K": [-0.08, -0.01, 0.08, 0.32], "600 K": [-0.21, -0.09, 0.05, 0.3], "900 K": [-0.37, -0.19, 0.0, 0.27]}, "conductivity_mass_in_electron_masses": {"300 K": [0.86, 0.86, 0.91, 1.1], "600 K": [0.92, 0.93, 0.96, 1.2], "900 K": [1.0, 1.0, 1.0, 1.2]}, "seebeck_mass_in_electron_masses": {"300 K": [0.84, 0.85, 0.87, 1.7], "600 K": [0.92, 0.93, 0.97, 1.7], "900 K": [1.1, 1.1, 1.2, 1.6]}, "highest_power_factor_over_relaxation_time_1e10_W_per_m_K2_s": {"300 K": 6.3, "600 K": 21, "900 K": 37}, "doping_at_that_power_factor_per_cm3": {"300 K": 1e+21, "600 K": 1e+21, "900 K": 1e+21}, "seebeck_coefficient_at_that_power_factor_microvolt_per_K": {"300 K": 51, "600 K": 94, "900 K": 128}, "with_a_coefficient_of_at_least_100_microvolt_per_K": {"highest_power_factor_over_relaxation_time_1e10_W_per_m_K2_s": {"300 K": 3.8, "600 K": 19}, "doping_at_that_power_factor_per_cm3": {"300 K": 7e+19, "600 K": 7e+20}, "seebeck_coefficient_at_that_power_factor_microvolt_per_K": {"300 K": 128, "600 K": 101}}, "gap_of_these_bands_eV": 2.71}, "structure": {"cell": {"a": 5.322, "c": 21.064}, "sites": [["Tl", "6c", 0, 0, 0.1248], ["Sb", "6c", 0, 0, 0.3335], ["O", "18f", -0.0001, 0.381, 0.0526]], "relaxed_in": "r²SCAN+rVV10", "starting_structure": "a calculated one from the Materials Project"}, "ground_state": {"method": "r²SCAN+rVV10", "program": "dft", "energy_above_hull_meV_per_atom": 0, "magnetic_order": "none"}, "notes_on_the_results": {"notes": ["The bands have a gap of 2.71 eV, against a gap of 2.79 eV without spin–orbit coupling.", "Within 0.3 eV of their top, the valence bands have maxima at Γ (one valley).", "The highest power factor is sought among the dopings of 10¹⁷ to 10²¹ per cm³ that give the coefficient the carriers' own sign, and leave the Fermi level within 0.5 eV of the gap. At 300, 600 and 900 K it is still rising at one of those limits. At 300 and 600 K its coefficient is under 100 μV/K in size, so the carriers' own conduction of heat would leave a poor thermoelectric."]}, "run_times": {"this_property": ["r²SCAN single point, 2 runs (10 atoms): 6 s (81 k-points) and 9 s (245 k-points) on 4 vCPUs (AMD EPYC).", "r²SCAN single point with band energies, 2 runs (10 atoms, 81 k-points): 7 s (bands at 18 k-points) and 10 s (bands at 69 k-points) on 4 vCPUs (AMD EPYC).", "r²SCAN+SOC single point with band energies, 3 runs (10 atoms, 81 k-points): from 10 s (bands at 27 k-points) to 25 s (bands at 157 k-points) on 16 vCPUs (Intel Xeon), summing to 54 s.", "BoltzTraP2, band interpolation and Boltzmann transport (10 atoms, 4 bands, 191 irreducible k-points): 5 s on 4 vCPUs (AMD EPYC).", "BoltzTraP2, band interpolation and search for valleys (10 atoms, 4 bands, 191 irreducible k-points): 3 s on 4 vCPUs (AMD EPYC).", "Together these used 17 vCPU-minutes."]}}